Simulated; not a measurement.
{"formula": "AgInS2", "space_group": "R-3m", "property": "point defect", "of": {"defect": "Sr on Ag's site"}, "method": {"name": "HSE06 supercell at one k-point, with the atoms held where r²SCAN left them after a search in PBEsol, and corrected for its size", "program": "VASP 6.6.1, with our DFT code for the band gap and the permittivities, and pydefect 0.10.1 for the correction", "known_error": "Twenty donors' levels were 0.13 eV from measured ones on average, but the eight deeper than 0.1 eV were 0.3 off and the worst 1.2."}, "notes": ["Charges from +1 to −1 were calculated, in a supercell of 48 atoms whose images lie 10.2 Å apart. There, at one mean-value k-point, away from Γ, VASP relaxed eight defect structures with PBEsol, and then, with r²SCAN, the best at each charge that the defect held. A relaxation stops, often at its first step in the second functional, once it is predicted to gain under 4 meV more in the first or 8 meV in the second, and that gain is counted. One that runs out of steps may have up to 50 meV left. The size correction (after Kumagai and Oba) uses a static permittivity of 17 to 28 by axis. Across a direct gap of only 0.43 eV that permittivity may be too large, and so the correction too small.", "Only the nearest neighbours are listed, so longer bonds may be left out.", "A shallow level's depth isn't the hybrid's own, since the model takes its mass and permittivity from the study in r²SCAN.", "The remaining notes are on the crystal's structure and ground state.", "The measured crystal that matches it was made under high pressure, and may be only metastable at normal pressure.", "A real form can lie above another if it is made at high pressure or temperature. DFT can also misrank two forms, as r²SCAN puts rutile above anatase, and hcp Co above bcc.", "r²SCAN puts Cu's and Ag's filled d levels too high, so such a compound's gap is typically 0.6 to 1.1 eV too narrow, and can close."], "caution": "Some of these results are doubtful; see the notes after them.", "values": {"host_band_gap_eV": 0.91, "stable_charges": [1, 0], "transition_levels": [{"charges": "+1/0", "above_valence_band_eV": 0.9, "below_conduction_band_eV": 0.01, "kind": "shallow donor"}]}, "structure": {"cell": {"a": 3.787, "c": 19.266}, "sites": [["Ag", "3a", 0, 0, 0], ["In", "3b", 0, 0, 0.5], ["S", "6c", 0, 0, 0.2442]], "relaxed_in": "r²SCAN", "starting_structure": "a calculated one from the Materials Project"}, "ground_state": {"method": "r²SCAN", "program": "our DFT code", "energy_above_hull_meV_per_atom": 44, "magnetic_order": "none"}, "notes_on_the_results": {"notes": ["VASP then ran HSE06 on two of the defect's structures and on the perfect cell, with the atoms held. Those are the states that were stable in r²SCAN or might become so, and the hybrid hasn't tested any other charge. The valence-band top is the perfect cell's highest level, moved by r²SCAN's step from its k-point to the true top, and the gap of 0.9 eV is HSE06's by our DFT code.", "As the Fermi level rises through the gap, the defect's charge goes from +1 to 0. (+1/0) is shallow: no deeper state of its electron was found, and a hydrogen-like model with a calculated band mass of 0.43 free-electron masses binds it by roughly 0.01 eV. No negative state was found to be stable in the gap.", "Counting from the valence-band top, the study from r²SCAN's energies, in the same gap, has (+1/0) shallow, about 0.01 eV from the conduction-band bottom by a hydrogen-like model.", "At a charge of +1, it has 6 S at 2.89 Å, where Ag had 6 S at 2.78 Å.", "In HSE06 some of the charge is in a band at a charge of 0, so that state is left out.", "At a charge of −1 the extra electrons spread widely from each of the search's usual starting structures that settled in PBEsol, whose conduction band lies too low. So four distorted starting structures were relaxed again at a k-point where that band lies 0.54 eV higher. None gave a settled structure with those electrons localised in the gap. A DX centre isn't ruled out.", "These further numbers aren't settled. A state at a charge of 0 isn't counted, since some of the charge is in a band. If it is counted, then by HSE06's own states, at +1 and 0, (+1/0) lies 0.53 eV inside the conduction band. The energy of so spread an electron depends on the cell. At its one k-point, the perfect crystal's lowest empty level lies 0.63 eV above the conduction-band bottom, and the electron gains up to 0.14 eV by exchange with itself.", "The remaining notes are on the crystal's structure and ground state.", "The crystal lies 44 meV per atom above another structure of this formula, a measured one (COD 1509402) in space group I-42d."]}, "run_times": {"this_property": ["Our DFT code, r²SCAN single point (4 atoms, 108 k-points): 2 s on 4 vCPUs (AMD EPYC).", "Our DFT code, HSE06 single point with band energies (4 atoms, 196 k-points, bands at 2 k-points): 20 s on 16 vCPUs (AMD EPYC).", "Our DFT code, HSE06 single point (4 atoms, 196 k-points): 10 s on 16 vCPUs (AMD EPYC).", "Our DFT code, r²SCAN single point with band energies (4 atoms, 256 k-points, bands at 4 k-points): 3 s on 4 vCPUs (AMD EPYC).", "Our DFT code, r²SCAN DFPT Γ-point phonons, permittivity and Born charges with their ground state (4 atoms, 500 k-points, 2,916-point k-mesh for the density and further k-points of its own for the field's response): 32 s on 16 vCPUs (AMD EPYC).", "pydefect, finite-size charge corrections, 8 runs: 2 to 3 s each on 4 vCPUs, summing to 17 s.", "Its runs, timed or not, include those on the perfect crystal, and the semilocal search for the defect's structures."]}}